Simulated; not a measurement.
{"formula": "Ag3VO4", "space_group": "I-42m", "property": "Bader charges", "method": {"name": "r²SCAN, with Bader's analysis of the density", "program": "our DFT code", "known_error": "In our tests on over 100 crystals, our DFT code's and VASP's mean charges of an element differed by 0.01 e in the median, and by about 0.3 e at most, in perchlorates, where our DFT code's match a calculation with all the electrons."}, "notes": ["A Bader charge is not an oxidation state: in a salt it's usually smaller, and in an alloy it also counts how the atoms share the space.", "Our own script averages the atoms' charges, and gives any maximum of the density on a bond between two like atoms of a non-metal or metalloid to those atoms.", "The remaining notes are on the crystal's structure and ground state.", "A real form can lie above another if it is made at high pressure or temperature. DFT can also misrank two forms, as r²SCAN puts rutile above anatase, and hcp Co above bcc.", "r²SCAN puts Cu's and Ag's filled d levels too high, so such a compound's gap is typically 0.8 to 1.5 eV too narrow, and can close."], "caution": "The crystal's structure or ground state is in some doubt; see the notes after the results.", "values": {"mean_charges_e": {"Ag": 0.69, "V": 2.22, "O": -1.07}, "mean_basin_volumes_Å3": {"Ag": 19.9, "V": 7.5, "O": 13.5}}, "structure": {"cell": {"a": 4.975, "c": 9.804}, "sites": [["Ag", "2a", 0, 0, 0], ["Ag", "4d", 0, 0.5, 0.25], ["V", "2b", 0, 0, 0.5], ["O", "8i", 0.2003, 0.2003, 0.3988]], "relaxed_in": "r²SCAN", "starting_structure": "a measured one from the Crystallography Open Database"}, "ground_state": {"method": "r²SCAN", "program": "our DFT code", "energy_above_hull_meV_per_atom": 37, "magnetic_order": "none"}, "notes_on_the_results": {"notes": ["The remaining notes are on the crystal's structure and ground state.", "The crystal lies 37 meV per atom above another structure of this formula, a measured one (COD 4001677) in space group C2/c."]}, "run_times": {"this_property": ["Our DFT code, r²SCAN single point with Bader charges (8 atoms, 400 k-points): 12 s on 4 vCPUs (AMD EPYC)."]}}